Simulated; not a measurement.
{"formula": "BaRhSn", "space_group": "P2_13", "property": "electric field gradients and quadrupole couplings", "method": {"name": "r²SCAN", "program": "dft", "known_error": "In our tests on 74 crystals, 83 quadrupole couplings of various elements lay typically 10% from the measured ones, and within 25% four times in five, though small ones can be far off."}, "notes": ["The gradients are for atoms at rest. Vzz is the tensor's principal value of largest size. A coupling is the size of eQVzz/h, for the isotope's tabulated quadrupole moment Q (Stone, IAEA, INDC(NDS)-0833, 2021).", "Spin–orbit coupling is left out, which can move the gradients at and beside Sn. In our tests it moved some heavy elements' by next to nothing, and Bi's in Bi₂Se₃ by over half."], "caution": "Some of these results are doubtful; see the notes after them.", "structure": {"cell": {"a": 7.11}, "sites": [["Ba", "4a", 0.0863, 0.0863, 0.0863], ["Rh", "4a", 0.8328, 0.8328, 0.8328], ["Sn", "4a", 0.4053, 0.4053, 0.4053]], "relaxed_in": "r²SCAN", "starting_structure": "a calculated one from the Alexandria database"}, "values": {"sites": {"Ba": {"Vzz_1e21_V_per_m2": -0.66, "asymmetry": 0.0, "Vzz_axis": "along ⟨111⟩ (towards a neighbouring Rh)", "isotope": "137Ba", "quadrupole_coupling_size_MHz": 3.74, "highest_NQR_line_MHz": 1.87}, "Rh": {"Vzz_1e21_V_per_m2": 4.64, "asymmetry": 0.0}, "Sn": {"Vzz_1e21_V_per_m2": 20.2, "asymmetry": 0.0}}}, "ground_state": {"method": "r²SCAN", "program": "dft", "energy_above_hull_meV_per_atom": 31, "magnetic_order": "none"}, "notes_on_the_results": {"notes": ["Among the atoms of Ba, Vzz lies along 4 different directions.", "At Rh and Sn, a coarser mesh of k-points may change the gradient by up to a quarter, or by 0.04 × 10²¹ V/m² where it is small.", "The remaining notes are on the crystal's structure and ground state.", "The crystal lies 31 meV per atom above another structure of this formula, one from OQMD in space group P2_1/c."]}, "run_times": {"this_property": ["r²SCAN single point with electric field gradients (12 atoms, 9×9×9 k-mesh): 20 s on 16 vCPUs (Intel Xeon).", "r²SCAN single point with electric field gradients (12 atoms, 250 k-points): 27 s on 4 vCPUs (Intel Xeon).", "Together these used 7.1 vCPU-minutes."]}}